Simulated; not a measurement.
{"formula": "Cd2ZnTe2Se", "space_group": "Cmc2_1", "property": "Seebeck coefficient against doping and temperature", "of": {"carriers": "holes"}, "method": {"name": "Boltzmann equation at a constant relaxation time, on HSE06's bands with spin–orbit coupling, as our own script fitted them to its levels and r²SCAN's", "program": "The DFT code and BoltzTraP2 26.3.1", "known_error": "In our only tests with gaps over 1 eV in r²SCAN, on three oxides and TiCoSb, whose gaps reach 2.2 eV, it fell short of all 14 measured coefficients, typically by a third."}, "notes": ["BoltzTraP2 interpolated the bands from 122 k-points that symmetry leaves distinct, and misses further points near the edges by about 1 meV.", "Each mass is that of one parabolic band with as many holes and the same conductivity or Seebeck coefficient.", "The values without an axis are for grains of all orientations side by side.", "While one sign of carrier conducts, the coefficient depends on how the relaxation time changes with energy, and not on its length. The second set of values has scattering in proportion to the density of states, which in doped crystals missed measurements by more, nearly always falling short, and sometimes had the wrong sign.", "Doping only moves the Fermi level in the static crystal's bands, which is crude at 10²¹ per cm³. Phonon drag and polarons are left out, and whether the crystal can be so doped or so heated isn't calculated.", "The remaining notes are on the crystal's structure and ground state.", "The gap in r²SCAN+rVV10 is typically 20 to 30% too narrow, by our tests.", "With spin–orbit coupling a gap in r²SCAN+rVV10 is usually too narrow, so it needn't be nearer the real one than the gap without."], "caution": "Some of these results are doubtful; see the notes after them.", "values": {"net_doping_per_cm3": [1e+18, 1e+19, 1e+20, 1e+21], "seebeck_coefficient_microvolt_per_K": {"300 K": [403, 222, 109, 32], "600 K": [547, 354, 187, 60], "900 K": [621, 424, 239, 86]}, "seebeck_coefficient_with_scattering_by_density_of_states_microvolt_per_K": {"300 K": [308, 128, 44, 10], "600 K": [437, 246, 102, 19], "900 K": [518, 323, 152, 32]}, "seebeck_coefficient_by_axis_microvolt_per_K": {"a": {"300 K": [385, 201, 88, 28], "600 K": [518, 325, 164, 51], "900 K": [595, 399, 218, 72]}, "b": {"300 K": [406, 227, 114, 33], "600 K": [555, 361, 192, 61], "900 K": [627, 430, 243, 83]}, "c": {"300 K": [462, 278, 137, 33], "600 K": [592, 396, 211, 68], "900 K": [652, 454, 261, 100]}}, "conductivity_over_relaxation_time_1e18_per_ohm_m_s": {"300 K": [0.053, 0.48, 3.5, 29], "600 K": [0.039, 0.38, 3.4, 28], "900 K": [0.034, 0.34, 3.2, 26]}, "conductivity_over_relaxation_time_by_axis_1e18_per_ohm_m_s": {"a": {"300 K": [0.087, 0.77, 4.4, 28], "600 K": [0.052, 0.5, 4.0, 27], "900 K": [0.04, 0.4, 3.6, 24]}, "b": {"300 K": [0.049, 0.44, 3.5, 31], "600 K": [0.037, 0.37, 3.4, 30], "900 K": [0.034, 0.34, 3.3, 27]}, "c": {"300 K": [0.023, 0.24, 2.7, 29], "600 K": [0.027, 0.27, 2.8, 28], "900 K": [0.028, 0.28, 2.8, 27]}}, "undoped_seebeck_coefficient_microvolt_per_K": {"900 K": -641}, "undoped_seebeck_coefficient_with_scattering_by_density_of_states_microvolt_per_K": {"900 K": -859}, "undoped_seebeck_coefficient_by_axis_microvolt_per_K": {"a": {"900 K": -587}, "b": {"900 K": -628}, "c": {"900 K": -705}}, "undoped_conductivity_over_relaxation_time_1e18_per_ohm_m_s": {"900 K": 0.00029}, "undoped_conductivity_over_relaxation_time_by_axis_1e18_per_ohm_m_s": {"a": {"900 K": 0.00029}, "b": {"900 K": 0.00027}, "c": {"900 K": 0.0003}}, "undoped_carriers_of_each_sign_per_cm3": {"900 K": 1200000000000000.0}, "fermi_level_below_the_valence_band_top_eV": {"300 K": [-0.05, 0.01, 0.11, 0.37], "600 K": [-0.19, -0.06, 0.08, 0.36], "900 K": [-0.34, -0.16, 0.03, 0.34]}, "conductivity_mass_in_electron_masses": {"300 K": [0.53, 0.58, 0.8, 0.96], "600 K": [0.73, 0.74, 0.82, 1.0], "900 K": [0.83, 0.84, 0.88, 1.1]}, "seebeck_mass_in_electron_masses": {"300 K": [0.49, 0.54, 0.86, 1.1], "600 K": [0.76, 0.78, 0.92, 1.0], "900 K": [0.9, 0.91, 0.96, 1.0]}, "highest_power_factor_over_relaxation_time_1e10_W_per_m_K2_s": {"300 K": 4.7, "600 K": 14, "900 K": 24}, "doping_at_that_power_factor_per_cm3": {"300 K": 2e+20, "600 K": 3e+20, "900 K": 4e+20}, "seebeck_coefficient_at_that_power_factor_microvolt_per_K": {"300 K": 81, "600 K": 120, "900 K": 144}, "with_a_coefficient_of_at_least_100_microvolt_per_K": {"highest_power_factor_over_relaxation_time_1e10_W_per_m_K2_s": {"300 K": 4.4}, "doping_at_that_power_factor_per_cm3": {"300 K": 1e+20}, "seebeck_coefficient_at_that_power_factor_microvolt_per_K": {"300 K": 101}}, "gap_of_these_bands_eV": 1.52}, "structure": {"cell": {"a": 13.283, "b": 7.594, "c": 7.158}, "sites": [["Cd", "8b", 0.1564, 0.1779, 0], ["Zn", "4a", 0, 0.3558, 0.4768], ["Te", "8b", 0.1562, 0.1794, 0.6063], ["Se", "4a", 0, 0.3562, 0.1321]], "relaxed_in": "r²SCAN+rVV10", "starting_structure": "a calculated one from the Alexandria database"}, "ground_state": {"method": "r²SCAN+rVV10", "program": "dft", "energy_above_hull_meV_per_atom": 30, "magnetic_order": "none"}, "notes_on_the_results": {"notes": ["The bands are r²SCAN's, corrected by a fit to HSE06's own levels at 38 k-points. Near the edges the fit misses a point that is left out of it by about 1 meV, on average.", "The bands have a gap of 1.52 eV, against a gap of 1.16 eV in r²SCAN with spin–orbit coupling.", "Within 0.3 eV of their top, the valence bands have maxima at Γ (one valley) and at Γ (one valley, 0.11 eV lower).", "The undoped values hang on the gap, and the coefficient above all on the assumption that electrons and holes have the same relaxation time. At 900 K they hold only for a perfect crystal, since a real one's defects can outnumber so few carriers. At 900 K the coefficient can be tens of μV/K off, since the sums count no state over 18 kT from the Fermi level. At 300 and 600 K the gap is too wide for the sums to give them.", "The highest power factor is sought among the dopings of 10¹⁷ to 10²¹ per cm³ that give the coefficient the carriers' own sign, and leave the Fermi level within 0.5 eV of the gap. At 300 K its coefficient is under 100 μV/K in size, so the carriers' own conduction of heat would leave a poor thermoelectric."]}, "run_times": {"this_property": ["r²SCAN single point, 2 runs (12 atoms): 11 s (36 k-points) and 20 s (120 k-points) on 4 vCPUs (AMD EPYC 9R45).", "r²SCAN single point with band energies, 2 runs (12 atoms, 36 k-points): 37 s (bands at 4 k-points) and 43 s (bands at 51 k-points) on 4 vCPUs (Intel Xeon).", "r²SCAN+SOC single point with band energies, 5 runs (12 atoms, 36 k-points): from 24 s (bands at 8 k-points) to 72 s (bands at 54 k-points) on 16 vCPUs (AMD EPYC), summing to 3.5 min.", "Gaussian-process model of a hybrid's correction to the bands, 3 runs: 1 to 2 s each on 4 vCPUs (AMD EPYC), summing to 5 s.", "HSE06+SOC single point with band energies, 5 runs (12 atoms, 3×3×3 k-mesh, bands at 6 k-points, light settings): 2.2 to 2.5 min each on 32 vCPUs (AMD EPYC), summing to 12 min.", "BoltzTraP2, band interpolation and Boltzmann transport (12 atoms, 16 bands, 122 irreducible k-points): 11 s on 4 vCPUs (AMD EPYC).", "BoltzTraP2, band interpolation and search for valleys (12 atoms, 16 bands, 122 irreducible k-points): 8 s on 4 vCPUs (AMD EPYC).", "Together these used 7.5 vCPU-hours."]}}